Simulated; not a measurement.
{"material": "amorphous SiO₂/largely crystalline HfO₂ with an oxide layer of 75% Al and 25% Ti", "family": "dipole layers between amorphous silica and largely crystalline hafnia", "design": {"dopant": "Al", "codopant": "Ti", "share": 25}, "added_cations_1e14_per_cm2": {"Al": 5.44, "Ti": 1.81}, "method": "Learned potentials made this structure. NEP89 quenched the two films, and PET-MAD relaxed them, and then, with every mass set to 25 u, melted the middle of the stack at 5000 K, held it at 3200 K for 4.5 ps, cooled it to 1400 K in 9 ps and then to 100 K, and relaxed it. r²SCAN at 500 eV (PAW, Γ point, dipole correction) then relaxed it for up to 12 steps, towards 0.12 eV/Å. Atoms tagged 0 stayed where the potentials put them, and those tagged 2 moved as one body. The undoped stacks' and crystalline oxides' values were calculated beforehand in the DFT code, with the same PAW files. A threshold shift is the vacuum step of a blank, which is the same stack with a layer of HfO₂, less this stack's.", "check_against_measurements": "This method missed its check: for six elements, differences between mean shifts were 0.32 V off, where 0.25 was allowed and predicting no change gives 0.44. That supports a large change's direction, and not its size. The other quantities are unchecked. Measured with Al alone, in other stacks: +40 mV for each 10¹⁴/cm² (Suarez-Segovia et al., IEEE Electron Device Letters), and +0.12 V for 0.56 nm of its oxide (Zheng et al., IEEE Transactions on Electron Devices, 2022). Measured with Ti alone, in other stacks: about +0.25 V for 1 nm of its oxide (Maeng et al., Applied Physics Letters 96, 082905, 2010).", "limits": "There is no silicon channel, gate metal or fixed charge, and the layer was put at the interface by hand. The potentials have no explicit long-range electrostatics. PET-MAD's energies favour large dipoles more than r²SCAN's do, so it probably exaggerates differences between layers. The slab's free faces can set its gap. The melt's height is fixed by an assumed volume for each oxide, which the added thickness mostly repeats.", "note": "This is one small glass. Its step scatters from glass to glass by 0.6 to 1.2 V, depending on the layer, so only the mean of many is a prediction. A state's shares are as the DFT code divides it among the atoms, and another division would give other shares.", "zero_of_the_shifts": "The blank only adds HfO₂ to HfO₂, which should shift nothing, yet its vacuum step lies 0.26 ± 0.05 V from that of the stack with no layer, for an unknown cause. So the zero of these shifts is unsure by about that much, and those from the blank were mostly more negative than the measured ones.", "threshold_shift_of_all_cells_V": {"mean": 0.167, "standard_error": 0.069, "cells": 128, "mean_from_the_stack_with_no_layer": 0.431}, "r2SCAN": {"vacuum_step_hafnia_less_silica_eV": -0.384, "slab_gap_eV": 3.698, "highest_filled_state_shares": {"Si": 0.0, "O": 0.95, "Hf": 0.05, "Ti": 0.0, "Al": 0.0}, "lowest_empty_state_shares": {"Si": 0.01, "O": 0.21, "Hf": 0.02, "Ti": 0.76, "Al": 0.0}, "threshold_shift_V": -0.988, "largest_force_left_eV_per_angstrom": 0.114, "dopants": {"Al": {"effective_coordination_number": 4.35, "oxygen_bond_angstrom": 1.798, "share_of_its_oxygens_on_Si": 0.21, "share_of_its_oxygens_on_Hf": 0.75}, "Ti": {"effective_coordination_number": 4.31, "oxygen_bond_angstrom": 1.861, "share_of_its_oxygens_on_Si": 0.38, "share_of_its_oxygens_on_Hf": 0.5}}, "Si_O_Si_bridges": 42, "oxygens_on_one_Si": 11, "O_O_bonds": 0}, "structure_from_the_learned_potentials": {"cell_angstrom": [10.5, 10.5, 29.0], "elements": "Si Si Si O Si O Si O O O O Si Si Si Si O O Si O Si Si O O Si O Si O O Si O O Si O Si O Si Si O Si Si Si O O O O O O O O Si O O O O Si O O O O O O O O O O O O O O O O O O Hf Hf O O O O O O O O O Hf O O O O O O O O Hf O O O Hf O Hf O O Hf O Hf Hf Hf O O O Hf O O Hf Hf O O Hf O O Hf Hf O O O Hf Hf O O Hf Hf O Hf O O O O Hf Hf O O Hf O O Ti O O Al Al Al O O Al O O O Al O Ti O O O O O Al", "tags": "101111000111011101011101101001101000010001110000010101001001000001010111211112112111222122212111221211221122222222112222112121111211212112121221111111111111111111111", "positions_angstrom": [[4.266, 7.344, 10.547], [4.583, 10.281, 6.359], [5.32, 5.349, 12.161], [1.215, 10.091, 10.713], [10.498, 10.119, 13.86], [8.0, 3.844, 10.363], [7.96, 3.932, 8.745], [3.571, 0.845, 5.602], [2.392, 4.998, 7.864], [0.556, 5.211, 16.049], [5.702, 7.082, 9.804], [8.289, 5.104, 11.395], [2.43, 1.911, 6.118], [2.886, 0.405, 14.019], [5.293, 2.87, 10.606], [3.252, 0.92, 10.243], [4.439, 0.126, 7.962], [0.931, 3.572, 15.523], [9.932, 1.533, 7.618], [9.349, 3.525, 13.562], [10.087, 10.101, 10.878], [3.656, 8.833, 10.472], [4.771, 2.489, 9.14], [2.796, 10.087, 11.059], [5.047, 4.415, 10.806], [3.667, 1.329, 8.764], [3.174, 6.363, 9.902], [2.744, 3.464, 5.69], [8.448, 7.494, 6.916], [9.452, 4.728, 12.429], [6.123, 2.784, 14.669], [3.612, 7.319, 6.646], [2.534, 3.895, 15.374], [7.721, 10.218, 6.178], [0.664, 5.128, 5.998], [2.115, 6.365, 8.695], [6.062, 6.389, 8.385], [8.421, 2.372, 12.967], [2.249, 4.91, 6.239], [8.604, 1.15, 8.471], [9.87, 1.815, 6.014], [4.55, 4.542, 13.287], [9.72, 8.564, 10.579], [8.718, 6.269, 10.361], [9.361, 3.34, 5.676], [0.924, 1.578, 5.549], [7.606, 2.42, 8.286], [9.434, 7.773, 8.194], [8.337, 8.736, 5.876], [9.796, 7.258, 9.667], [4.711, 6.505, 7.525], [5.894, 1.987, 11.734], [7.852, 10.403, 7.79], [9.76, 10.369, 12.421], [9.651, 4.77, 6.42], [9.295, 4.494, 7.993], [0.697, 6.479, 9.467], [6.132, 10.405, 5.833], [3.072, 6.178, 5.59], [8.728, 4.09, 14.908], [4.128, 8.732, 6.06], [7.008, 7.414, 7.61], [8.808, 6.131, 6.086], [6.715, 4.896, 8.374], [2.352, 7.602, 7.656], [8.652, 7.904, 15.347], [8.712, 0.802, 5.434], [3.257, 10.224, 12.573], [2.51, 1.845, 7.746], [9.22, 0.639, 9.915], [4.605, 6.794, 12.034], [0.392, 3.249, 14.03], [8.551, 1.709, 23.492], [3.017, 7.069, 19.343], [8.517, 0.028, 19.282], [1.853, 9.008, 19.808], [3.252, 8.786, 17.809], [8.52, 3.46, 21.538], [9.614, 8.615, 19.837], [7.522, 0.474, 17.392], [0.866, 8.695, 23.566], [4.488, 8.545, 19.929], [7.179, 8.973, 19.262], [0.801, 8.661, 16.811], [4.675, 5.197, 22.022], [8.554, 8.701, 23.502], [8.518, 10.448, 21.546], [2.405, 7.09, 15.556], [5.795, 3.45, 21.726], [3.305, 1.702, 23.504], [8.523, 6.959, 21.536], [10.318, 0.013, 18.294], [0.55, 6.953, 21.736], [3.058, 3.357, 19.394], [1.049, 3.503, 19.132], [9.596, 5.283, 19.911], [3.306, 8.692, 23.492], [7.264, 6.95, 23.118], [6.922, 3.25, 17.593], [9.93, 5.205, 22.023], [9.217, 3.958, 17.707], [7.201, 1.684, 19.737], [7.259, 3.455, 23.118], [3.271, 6.931, 21.544], [8.228, 7.008, 19.468], [3.276, 10.35, 19.396], [9.931, 8.7, 22.035], [3.265, 10.454, 21.547], [3.266, 3.441, 21.538], [3.304, 5.188, 23.498], [9.931, 1.703, 22.03], [0.864, 1.703, 23.56], [0.861, 5.203, 23.556], [7.262, 10.452, 23.126], [5.448, 8.557, 18.025], [6.674, 6.922, 18.204], [0.543, 3.453, 21.74], [2.015, 10.448, 23.135], [6.115, 8.698, 23.55], [0.544, 10.45, 21.752], [8.276, 3.476, 19.448], [5.646, 5.075, 17.98], [6.11, 5.201, 23.547], [4.431, 1.67, 19.952], [8.551, 5.209, 23.489], [0.318, 5.152, 18.229], [5.834, 1.689, 18.318], [4.658, 4.848, 15.998], [4.316, 6.692, 17.71], [2.014, 6.944, 23.129], [0.059, 7.347, 15.551], [1.281, 0.592, 13.932], [4.674, 1.702, 22.028], [7.034, 5.457, 16.362], [6.112, 1.708, 23.551], [9.715, 1.853, 19.781], [7.022, 5.026, 19.582], [4.682, 8.696, 22.025], [7.706, 9.984, 15.585], [5.79, 10.452, 21.741], [3.236, 9.91, 15.22], [2.015, 3.449, 23.127], [5.796, 6.947, 21.727], [4.192, 5.199, 19.864], [3.0, 5.519, 16.308], [0.461, 8.544, 14.035], [2.456, 5.068, 18.011], [2.526, 8.741, 16.226], [0.504, 1.786, 18.363], [0.503, 8.794, 18.659], [6.935, 5.451, 12.226], [0.624, 2.509, 16.675], [6.825, 1.786, 13.349], [3.637, 1.823, 14.14], [4.503, 3.244, 18.01], [2.19, 1.385, 18.785], [7.984, 4.012, 16.403], [1.067, 6.966, 18.786], [4.455, 3.405, 14.68], [9.503, 0.024, 15.04], [4.872, 0.022, 17.977], [9.19, 6.82, 17.618], [6.441, 8.483, 16.273], [6.771, 0.226, 14.101], [7.616, 7.077, 16.553]]}, "structure_after_r2SCAN": {"cell_angstrom": [10.5, 10.5, 29.0], "elements": "Si Si Si O Si O Si O O O O Si Si Si Si O O Si O Si Si O O Si O Si O O Si O O Si O Si O Si Si O Si Si Si O O O O O O O O Si O O O O Si O O O O O O O O O O O O O O O O O O Hf Hf O O O O O O O O O Hf O O O O O O O O Hf O O O Hf O Hf O O Hf O Hf Hf Hf O O O Hf O O Hf Hf O O Hf O O Hf Hf O O O Hf Hf O O Hf Hf O Hf O O O O Hf Hf O O Hf O O Ti O O Al Al Al O O Al O O O Al O Ti O O O O O Al", "tags": "101111000111011101011101101001101000010001110000010101001001000001010111211112112111222122212111221211221122222222112222112121111211212112121221111111111111111111111", "positions_angstrom": [[4.248, 7.402, 10.554], [4.583, 10.281, 6.359], [5.226, 5.383, 12.161], [1.176, 10.156, 10.778], [10.28, 10.259, 13.879], [7.995, 3.864, 10.361], [7.96, 3.932, 8.745], [3.571, 0.845, 5.602], [2.392, 4.998, 7.864], [0.252, 5.395, 16.09], [5.671, 7.119, 9.784], [8.223, 5.133, 11.39], [2.43, 1.911, 6.118], [2.68, 0.553, 14.044], [5.193, 2.916, 10.627], [3.227, 0.939, 10.237], [4.439, 0.126, 7.962], [0.676, 3.769, 15.607], [9.932, 1.533, 7.618], [9.13, 3.637, 13.647], [10.048, 10.12, 10.895], [3.626, 8.888, 10.542], [4.771, 2.489, 9.14], [2.754, 10.145, 11.111], [4.941, 4.462, 10.79], [3.667, 1.329, 8.764], [3.157, 6.417, 9.908], [2.744, 3.464, 5.69], [8.448, 7.494, 6.916], [9.339, 4.795, 12.478], [5.889, 2.944, 14.768], [3.612, 7.319, 6.646], [2.274, 4.1, 15.412], [7.721, 10.218, 6.178], [0.664, 5.128, 5.998], [2.115, 6.365, 8.695], [6.062, 6.389, 8.385], [8.192, 2.494, 13.056], [2.249, 4.91, 6.239], [8.604, 1.15, 8.471], [9.87, 1.815, 6.014], [4.403, 4.616, 13.276], [9.762, 8.567, 10.575], [8.684, 6.294, 10.36], [9.361, 3.34, 5.676], [0.924, 1.578, 5.549], [7.606, 2.42, 8.286], [9.434, 7.773, 8.194], [8.337, 8.736, 5.876], [9.79, 7.258, 9.671], [4.711, 6.505, 7.525], [5.732, 2.074, 11.81], [7.852, 10.403, 7.79], [9.593, 10.413, 12.399], [9.651, 4.77, 6.42], [9.295, 4.494, 7.993], [0.681, 6.459, 9.444], [6.132, 10.405, 5.833], [3.072, 6.178, 5.59], [8.476, 4.261, 14.954], [4.128, 8.732, 6.06], [7.008, 7.414, 7.61], [8.808, 6.131, 6.086], [6.715, 4.896, 8.374], [2.352, 7.602, 7.656], [8.387, 8.135, 15.399], [8.712, 0.802, 5.434], [3.158, 10.346, 12.634], [2.51, 1.845, 7.746], [9.205, 0.639, 9.904], [4.578, 6.857, 12.037], [0.152, 3.338, 14.138], [8.19, 1.946, 23.553], [2.716, 7.303, 19.402], [8.191, 0.254, 19.34], [1.548, 9.235, 19.852], [2.964, 8.991, 17.87], [8.159, 3.697, 21.599], [9.3, 8.831, 19.891], [7.252, 0.695, 17.445], [0.505, 8.932, 23.627], [4.181, 8.765, 19.983], [6.871, 9.191, 19.321], [0.507, 8.91, 16.876], [4.314, 5.434, 22.083], [8.193, 8.938, 23.563], [8.157, 10.685, 21.607], [2.097, 7.297, 15.65], [5.434, 3.688, 21.787], [2.944, 1.939, 23.565], [8.162, 7.196, 21.598], [10.001, 0.234, 18.378], [0.19, 7.19, 21.798], [2.763, 3.583, 19.453], [0.75, 3.732, 19.249], [9.28, 5.518, 19.958], [2.945, 8.929, 23.553], [6.904, 7.187, 23.18], [6.629, 3.465, 17.619], [9.57, 5.442, 22.084], [8.916, 4.188, 17.769], [6.876, 1.913, 19.79], [6.898, 3.692, 23.179], [2.91, 7.168, 21.605], [7.927, 7.226, 19.524], [2.974, 10.577, 19.461], [9.57, 8.937, 22.096], [2.904, 10.691, 21.608], [2.905, 3.678, 21.6], [2.943, 5.425, 23.559], [9.57, 1.94, 22.092], [0.503, 1.94, 23.622], [0.5, 5.44, 23.617], [6.901, 10.689, 23.187], [5.155, 8.777, 18.076], [6.39, 7.138, 18.247], [0.182, 3.69, 21.801], [1.654, 10.686, 23.197], [5.754, 8.935, 23.611], [0.183, 10.687, 21.813], [7.952, 3.695, 19.507], [5.373, 5.293, 18.009], [5.749, 5.438, 23.609], [4.116, 1.912, 20.003], [8.19, 5.446, 23.55], [0.03, 5.342, 18.289], [5.52, 1.915, 18.364], [4.4, 5.044, 16.009], [4.026, 6.886, 17.751], [1.653, 7.182, 23.19], [-0.222, 7.536, 15.664], [1.078, 0.723, 13.878], [4.313, 1.939, 22.089], [6.776, 5.687, 16.396], [5.751, 1.945, 23.612], [9.394, 2.091, 19.834], [6.698, 5.236, 19.632], [4.321, 8.933, 22.087], [7.482, 10.18, 15.656], [5.429, 10.689, 21.803], [2.965, 10.102, 15.296], [1.654, 3.686, 23.188], [5.436, 7.184, 21.788], [3.842, 5.431, 19.917], [2.746, 5.726, 16.354], [0.223, 8.694, 14.13], [2.158, 5.239, 18.014], [2.227, 8.949, 16.298], [0.199, 2.002, 18.461], [0.194, 9.014, 18.722], [6.842, 5.457, 12.186], [0.369, 2.751, 16.796], [6.592, 1.93, 13.448], [3.413, 1.982, 14.178], [4.204, 3.468, 18.051], [1.882, 1.599, 18.848], [7.713, 4.236, 16.445], [0.779, 7.175, 18.812], [4.22, 3.56, 14.74], [9.26, 0.237, 15.014], [4.582, 0.237, 18.048], [8.912, 7.068, 17.655], [6.178, 8.709, 16.335], [6.505, 0.374, 14.184], [7.339, 7.31, 16.602]]}, "run_times": ["melt and quench of 2 cells with the learned potential PET-MAD, 64 runs (165 atoms): 2,324 to 6,083 s each on 4 vCPUs (AMD EPYC, Intel Xeon).", "r²SCAN relaxation, 128 runs (165 atoms): 109 to 715 s each on 16 vCPUs (AMD EPYC, Intel Xeon).", "HSE06 single point, 4 runs (165 atoms): 461 to 932 s each on 16 vCPUs (AMD EPYC, Intel Xeon)."]}